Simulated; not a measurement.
{"formula": "Gd2Ni2In", "space_group": "Cmmm", "property": "magnetic moments under pressure", "method": {"name": "r²SCAN, from cells of slightly less and more volume with the shape and atoms relaxed, at 0 K", "program": "dft", "known_error": "In our tests of r²SCAN on three strongly magnetic metals, the net moment's fall with pressure was within 12% of the measured one in two of them, but three times too small in YFe₂, and in 29 crystals whose d ln m/d ln V was 1 or more, another meta-GGA found no magnetic order in half, and typically differed by a factor of two in the rest."}, "notes": ["The remaining notes are on the crystal's structure and ground state.", "r²SCAN can choose the wrong magnetic order in a metal."], "caution": "The crystal's structure or ground state is in some doubt; see the notes after the results.", "structure": {"cell": {"a": 3.902, "b": 14.232, "c": 3.727}, "sites": [["Gd", "4i", 0, 0.1375, 0], ["Ni", "4j", 0, 0.3004, 0.5], ["In", "2c", 0.5, 0, 0.5]], "relaxed_in": "r²SCAN", "starting_structure": "a calculated one from the Materials Project"}, "values": {"log_moment_slope_with_log_volume": 0.01, "hydrostatic_bulk_modulus_GPa": 80.3}, "ground_state": {"method": "r²SCAN", "program": "dft", "energy_above_hull_meV_per_atom": 0, "magnetic_order": "antiferromagnetic"}, "notes_on_the_results": {"notes": ["With 2% less and more volume (steps of 0.02 in ln V), and the shape and atoms relaxed, in the same magnetic order, the pressure changes by +1.68 and −1.53 GPa, which is a bulk modulus of 80.3 GPa. Each 1% of volume changes a by 0.29%, b by 0.32% and c by 0.39%.", "The integral of the spin density's size, which is 2.98 μB per atom, changes by −0.01% when squeezed and by +0.01% when stretched, so d ln m/d ln V is 0.01.", "The remaining notes are on the crystal's structure and ground state.", "Learned potentials relaxed some other structures of this formula and put them higher, and DFT didn't calculate them, so one may still be lower."]}, "run_times": {"this_property": ["r²SCAN relaxation in a fixed cell, 8 runs (10 atoms, 480 k-points, spin-polarised): from 33 s (1 step) to 80 s (3 steps) on 16 vCPUs (Intel Xeon), summing to 7.5 min."]}}